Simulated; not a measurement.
{"formula": "Zr3Fe7B2", "space_group": "R-3m", "property": "altermagnetism and spin splitting", "method": {"name": "r²SCAN", "program": "dft", "known_error": "Its classing of a given order agreed with a second analysis for all 137 antiferromagnets in our tests, so it is as sure as the calculated order and structure."}, "notes": ["The remaining notes are on the crystal's structure and ground state.", "r²SCAN puts the magnetic metals Cr, Fe and Co too low in energy beside many of their compounds, so one that has been made can seem unstable, most of all where that element is among its competing phases.", "r²SCAN can give a metal moments that are too large, or that the real one lacks, and can choose the wrong order."], "values": {"is_altermagnet": false, "largest_spin_moment_within_a_sphere_μB": 2.66}, "structure": {"cell": {"a": 4.997, "c": 21.504}, "sites": [["Zr", "3a", 0, 0, 0], ["Zr", "6c", 0, 0, 0.1431], ["Fe", "3b", 0, 0, 0.5], ["Fe", "18h", 0.1672, 0.8328, 0.4053], ["B", "6c", 0, 0, 0.3325]], "relaxed_in": "r²SCAN", "starting_structure": "a calculated one from the Alexandria database"}, "ground_state": {"method": "r²SCAN", "program": "dft", "energy_above_hull_meV_per_atom": 110, "magnetic_order": "antiferromagnetic"}, "notes_on_the_results": {"notes": ["In the calculated order, spins are parallel out to 2.51 Å, and opposed in all of the Fe2–Fe2 pairs at 3.10 Å and in all at 3.98 Å. An element's sites are numbered as they come in the structure. The real crystal's pattern can be another.", "It isn't an altermagnet, since a translation takes one spin's atoms to the other's, which makes the two spins' bands the same at every k-point. None of the orders that were searched is one."]}}